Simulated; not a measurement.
{"formula": "Sr2BiSnSe5", "space_group": "Cmc2_1", "property": "Mössbauer parameters", "of": {"nucleus": "119Sn"}, "method": {"name": "r²SCAN+rVV10", "program": "dft", "known_error": "In our tests its isomer shifts missed 27 measured ones by 0.12 mm/s on average, and its splittings were typically a quarter off, and too large for tin(II)."}, "notes": ["The parameters are for atoms at rest. Velocities are for the γ ray of 23.87 keV. The splitting has the sign of eQVzz, for the excited level's tabulated quadrupole moment Q of −132 mb (Stone, IAEA, INDC(NDS)-0833, 2021).", "The isomer shift is against CaSnO₃ or SnO₂, from the density at the nucleus by a straight line that is fitted to the measured shifts of 27 sites. How well it ranks similar crystals hasn't been tested.", "Spin–orbit coupling is left out, which can move the gradients at and beside Bi and Sn. In our tests it moved some heavy elements' by next to nothing, and Bi's in Bi₂Se₃ by over half.", "Where the asymmetry is near 1, the signs and Vzz's axis say little."], "structure": {"cell": {"a": 4.525, "b": 18.393, "c": 12.423}, "sites": [["Sr", "4a", 0, 0.1124, 0], ["Sr", "4a", 0, 0.125, 0.371], ["Bi", "4a", 0, 0.2176, 0.6578], ["Sn", "4a", 0, 0.4437, 0.2301], ["Se", "4a", 0, 0.0443, 0.6284], ["Se", "4a", 0, 0.2828, 0.0071], ["Se", "4a", 0, 0.3121, 0.3218], ["Se", "4a", 0, 0.365, 0.6817], ["Se", "4a", 0, 0.4963, 0.9161]], "relaxed_in": "r²SCAN+rVV10", "starting_structure": "a calculated one from the Alexandria database"}, "values": {"sites": {"Sn": {"isomer_shift_mm_per_s": 2.48, "quadrupole_splitting_mm_per_s": 1.0, "Vzz_1e21_V_per_m2": -10.6, "asymmetry": 0.94, "Vzz_axis": "at 17° to its shortest bond (to Se)"}}}, "ground_state": {"method": "r²SCAN+rVV10", "program": "dft", "energy_above_hull_meV_per_atom": 60, "magnetic_order": "none"}, "notes_on_the_results": {"notes": ["By Löwdin's projections, Sn's valence shell holds 1.49 s and 2.03 p electrons, of which the p orbital along the axis of Vzz holds 0.73 electrons, and the two across it 0.65 each on average. These counts move charge from anions to cations, so they compare only between sites with like neighbours, and to about 0.03 electron. In our tests an imbalance of under 0.2 electron followed the gradient poorly. In a few test crystals an s electron was worth about +3.6 mm/s of shift, and a p electron −0.4."]}, "run_times": {"this_property": ["r²SCAN+rVV10 single point with electric field gradients, 2 runs (18 atoms): 69 s (432 k-points) and 98 s (180 k-points) on 16 vCPUs (Intel Xeon).", "r²SCAN+rVV10 single point (18 atoms, 180 k-points): 74 s on 16 vCPUs (Intel Xeon).", "Together these used 64 vCPU-minutes."]}}